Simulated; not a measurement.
{"formula": "Mg4IrPtSi2", "space_group": "P-6m2", "property": "relaxed structure and formation energy", "method": {"name": "r²SCAN", "program": "dft", "known_error": "On alloys and other crystals with few anions or none in our tests, it missed measured formation enthalpies by 0.05 eV per atom and volumes by 1.5% on average. Its competing phases and elements may have used any of our builds. Put on one zero, their energies agreed within 0.13 meV per atom in nine of ten, but about one magnetic run in fifty ended in another state."}, "notes": ["A learned potential took the relaxation's first steps, and DFT finished it. No distortion of lower symmetry was looked for, except any that an order of spins or orbitals brings, so the crystal may be unstable against one.", "The values with spin–orbit coupling rest on a further run, with no atom moved. All the others leave it out.", "The hull is built from a list of measured and predicted phases of these elements, in the same method. Most of those were relaxed by a learned potential and then loosely by DFT, which in a few left the potential's cell as it was.", "In our tests the cohesive energies of 22 transition metals missed by 0.4 eV per atom on average, and a compound carries its elements' errors in proportion.", "The states at the Fermi level are averaged over about 0.1 eV.", "A label such as Mg1 counts that element's sites, in the structure's order.", "The formation energy is relative to hcp Mg, fcc Ir, fcc Pt and diamond Si.", "Our list of phases has no other structure of this formula, so none was compared."], "values": {"formation_energy_eV_per_atom": -0.67, "energy_above_hull_meV_per_atom": 0, "cohesive_energy_eV_per_atom": 4.29, "band_gap_eV": 0.0, "states_at_fermi_level_per_eV_per_atom": 0.16, "unenhanced_sommerfeld_coefficient_mJ_per_K2_per_mol_of_atoms": 0.37, "density_g_per_cm3": 6.71, "volume_Å3_per_atom": 16.72, "magnetic_order": "none", "formation_energy_with_spin_orbit_eV_per_atom": -0.664, "band_gap_with_spin_orbit_eV": 0.0, "states_at_fermi_level_with_spin_orbit_per_eV_per_atom": 0.16, "dimensions_of_bonding": 3, "is_polar": false, "nearest_neighbours_Å": {"Ir–Si": 2.44, "Pt–Si": 2.44, "Mg–Mg": 2.78, "Mg–Pt": 2.84}, "neighbours": {"Mg1": "3 Pt at 2.84 Å, 3 Si at 2.84 Å, 4 Mg (3 at 2.85 and 1 at 2.93 Å) and 1 Ir at 2.86 Å", "Mg2": "4 Mg (1 at 2.78 and 3 at 2.85 Å), 3 Ir at 2.81 Å, 3 Si at 2.81 Å and 1 Pt at 2.94 Å", "Ir": "3 Si at 2.44 Å and 8 Mg (6 at 2.81 and 2 at 2.86 Å)", "Pt": "3 Si at 2.44 Å and 8 Mg (6 at 2.84 and 2 at 2.94 Å)", "Si1": "3 Ir at 2.44 Å and 6 Mg at 2.81 Å", "Si2": "3 Pt at 2.44 Å and 6 Mg at 2.84 Å"}, "lowest_mixture_of_other_formulas": [{"formula": "Mg2IrSi", "space_group": "P6_3/mmc", "share_of_atoms": 0.5, "formation_energy_eV_per_atom": -0.642, "structure_is_from": "OQMD"}, {"formula": "Mg2PtSi", "space_group": "P6_3/mmc", "share_of_atoms": 0.5, "formation_energy_eV_per_atom": -0.663, "structure_is_from": "the Materials Project"}], "energy_above_that_mixture_meV_per_atom": -17}, "structure": {"cell": {"a": 4.224, "c": 8.654}, "sites": [["Mg", "2g", 0, 0, 0.3308], ["Mg", "2h", "1/3", "2/3", 0.1605], ["Ir", "1a", 0, 0, 0], ["Pt", "1d", "1/3", "2/3", 0.5], ["Si", "1e", "2/3", "1/3", 0], ["Si", "1f", "2/3", "1/3", 0.5]], "relaxed_in": "r²SCAN", "before_relaxation": {"source": "a calculated one from the Open Quantum Materials Database", "space_group": "P-6m2", "cell": {"a": 4.251, "c": 8.684}, "sites": [["Mg", "2g", 0, 0, 0.3308], ["Mg", "2h", "1/3", "2/3", 0.1624], ["Ir", "1a", 0, 0, 0], ["Pt", "1d", "1/3", "2/3", 0.5], ["Si", "1e", "2/3", "1/3", 0], ["Si", "1f", "2/3", "1/3", 0.5]]}}, "notes_on_the_results": {"notes": ["The relaxed crystal is itself among the listed phases, one from OQMD.", "No moments survive from a start with parallel spins."]}, "run_times": {"relaxation_and_ground_state": ["The learned potential PET-MAD, first guess at the structure, which DFT may not use (8 atoms): 14 s on 4 vCPUs (AMD EPYC).", "r²SCAN single point, 4 runs (8 atoms): from 8 s (324 k-points, light settings) to 15 s (864 k-points) on 4 vCPUs (AMD EPYC), summing to 45 s.", "r²SCAN relaxation (8 atoms, 405 k-points, 6 steps): 18 s on 4 vCPUs (AMD EPYC).", "r²SCAN single point with band energies (8 atoms, 405 k-points, bands at 158 k-points): 23 s on 4 vCPUs (AMD EPYC).", "r²SCAN single point with density of states (8 atoms, 196 k-points, 1,568-point k-mesh for the density of states): 17 s on 4 vCPUs (AMD EPYC).", "r²SCAN+SOC single point with density of states (8 atoms, 196 k-points, 1,568-point k-mesh for the density of states): 20 s on 16 vCPUs (AMD EPYC).", "Together these used 13 vCPU-minutes."]}}